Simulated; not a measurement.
{"formula": "PtCu5Au4", "space_group": "P4/mmm", "property": "plasma frequency and Fermi velocity", "method": {"name": "r²SCAN", "program": "The DFT code and BoltzTraP2 26.3.1", "known_error": "In our tests on 28 metals, its plasma frequencies missed the measured ones by 13% in the median and were mostly too high, most of all in the magnets Fe and FeSn, at 1.7 and 2.6 times the measured."}, "notes": ["BoltzTraP2 interpolated the bands from 162 irreducible k-points. The sums over the Fermi surface are at 300 K, without spin–orbit coupling. The plasma frequency is Drude's, unscreened. All electrons are taken to have one mean free path λ, which isn't calculated. Correlations that make electrons heavier are left out."], "structure": {"cell": {"a": 2.835, "c": 17.772}, "sites": [["Pt", "1a", 0, 0, 0], ["Cu", "1d", 0.5, 0.5, 0.5], ["Cu", "2h", 0.5, 0.5, 0.0944], ["Cu", "2h", 0.5, 0.5, 0.297], ["Au", "2g", 0, 0, 0.1958], ["Au", "2g", 0, 0, 0.3986]], "relaxed_in": "r²SCAN", "starting_structure": "a calculated one from the Alexandria database"}, "values": {"plasma_frequency_eV": 7.22, "rms_fermi_velocity_1e5_m_per_s": 9.9, "resistivity_times_mean_free_path_1e-16_ohm_m2": 9.72, "lowest_plasma_frequency_eV": 7.13, "highest_plasma_frequency_eV": 7.26, "resistivity_times_mean_free_path_along_best_axis_1e-16_ohm_m2": 8.97, "resistivity_times_mean_free_path_along_worst_axis_1e-16_ohm_m2": 11.7}, "ground_state": {"method": "r²SCAN", "program": "dft", "energy_above_hull_meV_per_atom": 6, "magnetic_order": "none"}, "notes_on_the_results": {"notes": ["The plasma frequency is 7.26 eV in the ab plane and 7.13 along c, with a root mean square of 7.22. On their own k-mesh, these sums have 0.29 states per eV and atom at the Fermi level.", "The resistivity times λ is 8.97 × 10⁻¹⁶ Ω m² in the ab plane and 11.7 along c, with a harmonic mean of 9.72."]}, "run_times": {"this_property": ["r²SCAN single point with band energies (10 atoms, 392 k-points, bands at 70 k-points): 27 s on 4 vCPUs (AMD EPYC).", "r²SCAN single point with band energies, 2 runs (10 atoms, 392 k-points): 14 s (bands at 162 k-points) and 22 s (bands at 320 k-points) on 16 vCPUs (AMD EPYC).", "BoltzTraP2, band interpolation and Boltzmann transport, 2 runs (10 atoms, 10 bands): 20 s (70 irreducible k-points) and 24 s (162 irreducible k-points) on 4 vCPUs (AMD EPYC).", "Together these used 14 vCPU-minutes."]}}